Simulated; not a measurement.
{"formula": "GaPaV2O8", "space_group": "Cmmm", "property": "band gap", "method": {"name": "HSE06, without phonons or spin–orbit coupling, but for the values that name the coupling", "program": "dft", "known_error": "In our tests on seven magnetic oxides of Ti or V, HSE06's gap was 0.9 to 2.2 eV wider than the measured one."}, "notes": ["Whether the gap is direct is judged in the zone of the magnetic cell, which is twice as large as the crystal's primitive cell and folds its bands.", "Excitations within a partly filled d shell can absorb light far below this gap.", "That is with the moments along c, and is only an estimate, since a magnet's band edges may be other states in the two methods.", "The remaining notes are on the crystal's structure and ground state.", "Few compounds of Pa have been made, so a missing competing phase is likelier than usual.", "r²SCAN can choose the wrong magnetic order, or give one to a crystal that really has none."], "structure": {"cell": {"a": 6.424, "b": 6.58, "c": 6.342}, "sites": [["Ga", "2a", 0, 0, 0], ["Pa", "2d", 0, 0, 0.5], ["V", "4l", 0, 0.5, 0.2233], ["O", "4i", 0, 0.3054, 0], ["O", "4j", 0, 0.3168, 0.5], ["O", "8o", 0.2113, 0, 0.2262]], "relaxed_in": "r²SCAN", "starting_structure": "a calculated one from the Alexandria database"}, "values": {"band_gap_eV": 2.99, "gap_type": "indirect", "least_direct_gap_eV": 3.02, "band_gap_with_spin_orbit_eV": 2.99, "sizes_of_the_largest_moments_within_atomic_spheres_μB": {"V": 0.77}}, "ground_state": {"method": "r²SCAN", "program": "dft", "energy_above_hull_meV_per_atom": 105, "band_gap_eV": 0.85, "band_gap_with_spin_orbit_eV": 0.85, "magnetic_order": "antiferromagnetic"}, "notes_on_the_results": {"notes": ["Spin–orbit coupling doesn't change the gap in r²SCAN on this structure, and so is taken not to change HSE06's."]}, "run_times": {"this_property": ["HSE06 single point with band energies (24 atoms, 36 k-points, bands at 6 k-points, spin-polarised): 6.1 min on 16 vCPUs (Intel Xeon)."]}}